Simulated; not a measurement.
{"material": "amorphous Ge₀.₆B₀.₄O₁.₈ on GaN", "family": "amorphous insulators on GaN and silicon carbide", "design": {"channel": "GaN", "host": "Ge", "guest": "B", "share": 0.4, "nitrogen": 0}, "what": "one periodic stack of amorphous Ge₀.₆B₀.₄O₁.₈ and GaN(0001), with two interfaces", "formula": "Ga120B18Ge27H18N120O90", "method": "Quenched from the melt with the learned potential PET-MAD, and partly relaxed in r²SCAN with the channel's inner planes held. The barriers use this stack's line-up, HSE06 edges for the channel, and dielectric-dependent PBE0 edges for the vibrating glass. The channel is two mirrored halves, whose backs are capped with hydrogen and face each other across a gap.", "check_against_measurements": {"summary": "Barriers for holes were compared with 18 photoemission values from three groups, mostly of simple oxides on GaN. A change of insulator within one group's values was 0.63 eV off, against 1.03 eV for predicting no change, but among the metal oxides alone it was hardly better than predicting no change. Barriers for electrons failed the same check (1.6 eV off, no better than no change), and oxynitrides, the interface's own dipole and the other properties are unchecked.", "properties": {"barrier for holes": {"bar": "missed, with an error in a change of 0.63 eV, where 0.5 was allowed and predicting no change gives 1.03", "least_change_taken_as_resolved": "0.65 eV"}}, "failed": {"barrier for electrons": "an error in a change of 1.63 eV, against a bar of 0.50 and 1.60 for predicting no change"}}, "known_limit": "Against 12 measured cases on GaN and SiC, ten of this method's conduction edges were within about 0.8 eV, as often high as low. MgO's was about 3 eV too low, and that of an oxide of Al and Ti 1.5 eV too high. So a change in the barrier for electrons between insulators was no better than predicting none.", "caveats": ["By our own rule, a cell is partly crystallised if its cations' strongest Bragg peak is over half a perfect crystal's. Glassy ones have 0.15 to 0.4 of it, and some lie between.", "The hybrid's gaps of these glasses can miss those of real films by about 2 eV either way. Silica's is 9.9 eV against a measured 8.9 (Afanas'ev and Stesmans, 2000), and MgO's barriers on GaN are 2.3 eV for holes and 0.1 for electrons, against a measured 1.2 and 2.8 (Supardan and colleagues, 2019)."], "quench_ps": 13.8, "partly_crystallised": false, "strongest_bragg_peak_of_the_cations": 0.186, "barriers_ev": {"electrons": 1.962, "holes": 2.732}, "r2scan_gap_at_one_k_point_ev": 2.383, "largest_force_left_ev_angstrom": 0.052, "structure_from_learned_potential": {"lattice_angstrom": [[9.567, 5.524, 0.0], [-9.567, 5.524, 0.0], [0.0, 0.0, 48.761]], "sites_fractional": [["Ga", 0.0104, 0.5003, 0.5766], ["Ga", 0.1663, 0.8316, 0.5728], ["Ga", 0.0016, 0.9997, 0.5763], ["Ga", 0.1616, 0.3251, 0.5758], ["Ga", 0.3366, 0.6666, 0.5738], ["Ga", 0.3353, 0.1665, 0.575], ["Ga", 0.5102, 0.4942, 0.5774], ["Ga", 0.6693, 0.8345, 0.5745], ["Ga", 0.5005, 0.9964, 0.5732], ["Ga", 0.6654, 0.3369, 0.5725], ["Ga", 0.8327, 0.6624, 0.5754], ["Ga", 0.8266, 0.1738, 0.5775], ["N", 0.1707, 0.6665, 0.5616], ["N", 0.3333, 0.9982, 0.5622], ["N", 0.1663, 0.163, 0.5624], ["N", 0.3343, 0.4945, 0.5646], ["N", 0.5017, 0.8294, 0.5603], ["N", 0.494, 0.3285, 0.5596], ["N", 0.6683, 0.6646, 0.5621], ["N", 0.8361, 0.0077, 0.5645], ["N", 0.6634, 0.1684, 0.5612], ["N", 0.844, 0.5009, 0.5625], ["N", 0.9991, 0.8329, 0.562], ["N", 0.9984, 0.3313, 0.5626], ["Ga", 0.1668, 0.6659, 0.5217], ["Ga", 0.3338, 0.0006, 0.522], ["Ga", 0.1668, 0.1662, 0.5224], ["Ga", 0.334, 0.4986, 0.5233], ["Ga", 0.5002, 0.8324, 0.5213], ["Ga", 0.4987, 0.3332, 0.5211], ["Ga", 0.6663, 0.6655, 0.5224], ["Ga", 0.8341, 0.0018, 0.5232], ["Ga", 0.6669, 0.1672, 0.5217], ["Ga", 0.8358, 0.5008, 0.5224], ["Ga", 0.9992, 0.8333, 0.5221], ["Ga", 0.9995, 0.3332, 0.5226], ["N", 0.0, 0.5, 0.509], ["N", 0.1667, 0.8333, 0.509], ["N", 0.0, 0.0, 0.509], ["N", 0.1667, 0.3333, 0.509], ["N", 0.3333, 0.6667, 0.509], ["N", 0.3333, 0.1667, 0.509], ["N", 0.5, 0.5, 0.509], ["N", 0.6667, 0.8333, 0.509], ["N", 0.5, 0.0, 0.509], ["N", 0.6667, 0.3333, 0.509], ["N", 0.8333, 0.6667, 0.509], ["N", 0.8333, 0.1667, 0.509], ["Ga", 0.0, 0.5, 0.4689], ["Ga", 0.1667, 0.8333, 0.4689], ["Ga", 0.0, 0.0, 0.4689], ["Ga", 0.1667, 0.3333, 0.4689], ["Ga", 0.3333, 0.6667, 0.4689], ["Ga", 0.3333, 0.1667, 0.4689], ["Ga", 0.5, 0.5, 0.4689], ["Ga", 0.6667, 0.8333, 0.4689], ["Ga", 0.5, 0.0, 0.4689], ["Ga", 0.6667, 0.3333, 0.4689], ["Ga", 0.8333, 0.6667, 0.4689], ["Ga", 0.8333, 0.1667, 0.4689], ["N", 0.1667, 0.6667, 0.4558], ["N", 0.3333, 1.0, 0.4558], ["N", 0.1667, 0.1667, 0.4558], ["N", 0.3333, 0.5, 0.4558], ["N", 0.5, 0.8333, 0.4558], ["N", 0.5, 0.3333, 0.4558], ["N", 0.6667, 0.6667, 0.4558], ["N", 0.8333, 1.0, 0.4558], ["N", 0.6667, 0.1667, 0.4558], ["N", 0.8333, 0.5, 0.4558], ["N", 0.0, 0.8333, 0.4558], ["N", 1.0, 0.3333, 0.4558], ["Ga", 0.1667, 0.6667, 0.4156], ["Ga", 0.3333, 1.0, 0.4156], ["Ga", 0.1667, 0.1667, 0.4156], ["Ga", 0.3333, 0.5, 0.4156], ["Ga", 0.5, 0.8333, 0.4156], ["Ga", 0.5, 0.3333, 0.4156], ["Ga", 0.6667, 0.6667, 0.4156], ["Ga", 0.8333, 1.0, 0.4156], ["Ga", 0.6667, 0.1667, 0.4156], ["Ga", 0.8333, 0.5, 0.4156], ["Ga", 0.0, 0.8333, 0.4156], ["Ga", 1.0, 0.3333, 0.4156], ["N", 0.0, 0.5, 0.4025], ["N", 0.1667, 0.8333, 0.4025], ["N", 0.0, 0.0, 0.4025], ["N", 0.1667, 0.3333, 0.4025], ["N", 0.3333, 0.6667, 0.4025], ["N", 0.3333, 0.1667, 0.4025], ["N", 0.5, 0.5, 0.4025], ["N", 0.6667, 0.8333, 0.4025], ["N", 0.5, 0.0, 0.4025], ["N", 0.6667, 0.3333, 0.4025], ["N", 0.8333, 0.6667, 0.4025], ["N", 0.8333, 0.1667, 0.4025], ["Ga", 0.0, 0.5, 0.3624], ["Ga", 0.1667, 0.8333, 0.3624], ["Ga", 0.0, 0.0, 0.3624], ["Ga", 0.1667, 0.3333, 0.3624], ["Ga", 0.3333, 0.6667, 0.3624], ["Ga", 0.3333, 0.1667, 0.3624], ["Ga", 0.5, 0.5, 0.3624], ["Ga", 0.6667, 0.8333, 0.3624], ["Ga", 0.5, 0.0, 0.3624], ["Ga", 0.6667, 0.3333, 0.3624], ["Ga", 0.8333, 0.6667, 0.3624], ["Ga", 0.8333, 0.1667, 0.3624], ["N", 0.1667, 0.6667, 0.3492], ["N", 0.3333, 1.0, 0.3492], ["N", 0.1667, 0.1667, 0.3492], ["N", 0.3333, 0.5, 0.3492], ["N", 0.5, 0.8333, 0.3492], ["N", 0.5, 0.3333, 0.3492], ["N", 0.6667, 0.6667, 0.3492], ["N", 0.8333, 1.0, 0.3492], ["N", 0.6667, 0.1667, 0.3492], ["N", 0.8333, 0.5, 0.3492], ["N", 0.0, 0.8333, 0.3492], ["N", 1.0, 0.3333, 0.3492], ["H", 0.3333, 1.0, 0.3283], ["H", 0.1667, 0.1667, 0.3283], ["H", 0.3333, 0.5, 0.3283], ["H", 0.5, 0.8333, 0.3283], ["H", 0.6667, 0.6667, 0.3283], ["H", 0.6667, 0.1667, 0.3283], ["H", 0.8333, 0.5, 0.3283], ["H", 0.0, 0.8333, 0.3283], ["H", 1.0, 0.3333, 0.3283], ["Ga", 0.0059, 0.5049, 0.0012], ["Ga", 0.1729, 0.8384, 0.0], ["Ga", 0.0025, 0.0059, 0.0007], ["Ga", 0.1645, 0.3342, 0.9985], ["Ga", 0.3412, 0.6665, 0.9974], ["Ga", 0.3467, 0.1761, 0.9976], ["Ga", 0.4978, 0.4991, 0.9998], ["Ga", 0.6676, 0.8356, 0.0013], ["Ga", 0.5027, 0.0011, 0.001], ["Ga", 0.6715, 0.3432, 0.0031], ["Ga", 0.8331, 0.664, 0.0049], ["Ga", 0.8309, 0.1699, 0.0016], ["N", 0.176, 0.6727, 0.012], ["N", 0.3375, 0.0059, 0.0129], ["N", 0.1729, 0.1694, 0.0113], ["N", 0.3298, 0.4975, 0.0131], ["N", 0.5016, 0.8329, 0.0138], ["N", 0.5015, 0.3387, 0.0148], ["N", 0.6679, 0.6673, 0.0134], ["N", 0.8357, 0.0047, 0.0133], ["N", 0.6671, 0.1719, 0.0141], ["N", 0.8431, 0.5065, 0.0156], ["N", 0.0008, 0.8354, 0.0126], ["N", 0.9993, 0.3336, 0.014], ["Ga", 0.1692, 0.6678, 0.0525], ["Ga", 0.3345, 0.002, 0.0528], ["Ga", 0.1692, 0.1685, 0.0522], ["Ga", 0.3323, 0.4997, 0.0526], ["Ga", 0.499, 0.8324, 0.0532], ["Ga", 0.4989, 0.3337, 0.0537], ["Ga", 0.6654, 0.6659, 0.0537], ["Ga", 0.8337, 0.0008, 0.0535], ["Ga", 0.6665, 0.1669, 0.0538], ["Ga", 0.8348, 0.5001, 0.0548], ["Ga", 0.0013, 0.8344, 0.0535], ["Ga", 0.0006, 0.3333, 0.0534], ["N", 0.0, 0.5, 0.0664], ["N", 0.1667, 0.8333, 0.0664], ["N", 0.0, 0.0, 0.0664], ["N", 0.1667, 0.3333, 0.0664], ["N", 0.3333, 0.6667, 0.0664], ["N", 0.3333, 0.1667, 0.0664], ["N", 0.5, 0.5, 0.0664], ["N", 0.6667, 0.8333, 0.0664], ["N", 0.5, 0.0, 0.0664], ["N", 0.6667, 0.3333, 0.0664], ["N", 0.8333, 0.6667, 0.0664], ["N", 0.8333, 0.1667, 0.0664], ["Ga", 0.0, 0.5, 0.1065], ["Ga", 0.1667, 0.8333, 0.1065], ["Ga", 0.0, 0.0, 0.1065], ["Ga", 0.1667, 0.3333, 0.1065], ["Ga", 0.3333, 0.6667, 0.1065], ["Ga", 0.3333, 0.1667, 0.1065], ["Ga", 0.5, 0.5, 0.1065], ["Ga", 0.6667, 0.8333, 0.1065], ["Ga", 0.5, 0.0, 0.1065], ["Ga", 0.6667, 0.3333, 0.1065], ["Ga", 0.8333, 0.6667, 0.1065], ["Ga", 0.8333, 0.1667, 0.1065], ["N", 0.1667, 0.6667, 0.1197], ["N", 0.3333, 1.0, 0.1197], ["N", 0.1667, 0.1667, 0.1197], ["N", 0.3333, 0.5, 0.1197], ["N", 0.5, 0.8333, 0.1197], ["N", 0.5, 0.3333, 0.1197], ["N", 0.6667, 0.6667, 0.1197], ["N", 0.8333, 1.0, 0.1197], ["N", 0.6667, 0.1667, 0.1197], ["N", 0.8333, 0.5, 0.1197], ["N", 0.0, 0.8333, 0.1197], ["N", 1.0, 0.3333, 0.1197], ["Ga", 0.1667, 0.6667, 0.1598], ["Ga", 0.3333, 1.0, 0.1598], ["Ga", 0.1667, 0.1667, 0.1598], ["Ga", 0.3333, 0.5, 0.1598], ["Ga", 0.5, 0.8333, 0.1598], ["Ga", 0.5, 0.3333, 0.1598], ["Ga", 0.6667, 0.6667, 0.1598], ["Ga", 0.8333, 1.0, 0.1598], ["Ga", 0.6667, 0.1667, 0.1598], ["Ga", 0.8333, 0.5, 0.1598], ["Ga", 0.0, 0.8333, 0.1598], ["Ga", 1.0, 0.3333, 0.1598], ["N", 0.0, 0.5, 0.1729], ["N", 0.1667, 0.8333, 0.1729], ["N", 0.0, 0.0, 0.1729], ["N", 0.1667, 0.3333, 0.1729], ["N", 0.3333, 0.6667, 0.1729], ["N", 0.3333, 0.1667, 0.1729], ["N", 0.5, 0.5, 0.1729], ["N", 0.6667, 0.8333, 0.1729], ["N", 0.5, 0.0, 0.1729], ["N", 0.6667, 0.3333, 0.1729], ["N", 0.8333, 0.6667, 0.1729], ["N", 0.8333, 0.1667, 0.1729], ["Ga", 0.0, 0.5, 0.2131], ["Ga", 0.1667, 0.8333, 0.2131], ["Ga", 0.0, 0.0, 0.2131], ["Ga", 0.1667, 0.3333, 0.2131], ["Ga", 0.3333, 0.6667, 0.2131], ["Ga", 0.3333, 0.1667, 0.2131], ["Ga", 0.5, 0.5, 0.2131], ["Ga", 0.6667, 0.8333, 0.2131], ["Ga", 0.5, 0.0, 0.2131], ["Ga", 0.6667, 0.3333, 0.2131], ["Ga", 0.8333, 0.6667, 0.2131], ["Ga", 0.8333, 0.1667, 0.2131], ["N", 0.1667, 0.6667, 0.2262], ["N", 0.3333, 1.0, 0.2262], ["N", 0.1667, 0.1667, 0.2262], ["N", 0.3333, 0.5, 0.2262], ["N", 0.5, 0.8333, 0.2262], ["N", 0.5, 0.3333, 0.2262], ["N", 0.6667, 0.6667, 0.2262], ["N", 0.8333, 1.0, 0.2262], ["N", 0.6667, 0.1667, 0.2262], ["N", 0.8333, 0.5, 0.2262], ["N", 0.0, 0.8333, 0.2262], ["N", 1.0, 0.3333, 0.2262], ["H", 0.3333, 1.0, 0.2471], ["H", 0.1667, 0.1667, 0.2471], ["H", 0.3333, 0.5, 0.2471], ["H", 0.5, 0.8333, 0.2471], ["H", 0.6667, 0.6667, 0.2471], ["H", 0.6667, 0.1667, 0.2471], ["H", 0.8333, 0.5, 0.2471], ["H", 0.0, 0.8333, 0.2471], ["H", 1.0, 0.3333, 0.2471], ["O", 0.4318, 0.8673, 0.8733], ["O", 0.4765, 0.3246, 0.6509], ["O", 0.213, 0.4818, 0.893], ["O", 0.7091, 0.1055, 0.7816], ["Ge", 0.5413, 0.9654, 0.7729], ["O", 0.5706, 0.5814, 0.7396], ["Ge", 0.1042, 0.392, 0.6343], ["O", 0.6142, 0.5815, 0.8718], ["O", 0.5052, 0.6433, 0.9224], ["O", 0.3656, 0.3658, 0.7302], ["B", 0.7025, 0.6929, 0.7352], ["O", 0.8446, 0.0852, 0.7184], ["O", 0.6571, 0.5235, 0.8155], ["O", 0.3583, 0.1787, 0.6118], ["B", 0.5239, 0.8258, 0.8644], ["Ge", 0.515, 0.6931, 0.6253], ["Ge", 0.2467, 0.4519, 0.7873], ["O", 0.5654, 0.9452, 0.7383], ["Ge", 0.6504, 0.0995, 0.9422], ["O", 0.1487, 0.8012, 0.6111], ["O", 0.6864, 0.8397, 0.964], ["O", 0.117, 0.3146, 0.9617], ["B", 0.1644, 0.0936, 0.7364], ["O", 0.8191, 0.3027, 0.8116], ["O", 0.9668, 0.7648, 0.8823], ["B", 0.2798, 0.5514, 0.6731], ["O", 0.1332, 0.2759, 0.7959], ["B", 0.0718, 0.7333, 0.8837], ["O", 0.0474, 0.6136, 0.8967], ["O", 0.9746, 0.1103, 0.6658], ["O", 0.2773, 0.0781, 0.7417], ["O", 0.2997, 0.1357, 0.8713], ["B", 0.3086, 0.835, 0.8604], ["O", 0.9812, 0.3679, 0.66], ["O", 0.235, 0.6428, 0.6667], ["O", 0.6131, 0.2183, 0.928], ["O", 0.6608, 0.2602, 0.8591], ["O", 0.2016, 0.8307, 0.8749], ["O", 0.6057, 0.4413, 0.9185], ["O", 0.5463, 0.9772, 0.6076], ["O", 0.5267, 0.9899, 0.9648], ["Ge", 0.734, 0.5996, 0.8469], ["Ge", 0.3773, 0.7306, 0.8174], ["O", 0.1099, 0.1453, 0.7559], ["O", 0.5023, 0.5324, 0.6166], ["Ge", 0.0443, 0.4572, 0.8911], ["O", 0.5109, 0.6998, 0.6604], ["O", 0.641, 0.8112, 0.6983], ["O", 0.4916, 0.5196, 0.963], ["O", 0.3391, 0.8969, 0.6481], ["B", 0.3772, 0.1943, 0.8489], ["O", 0.5009, 0.2831, 0.7825], ["B", 0.1521, 0.177, 0.7827], ["O", 0.7757, 0.4054, 0.6398], ["O", 0.4026, 0.994, 0.7795], ["O", 0.1835, 0.8689, 0.9629], ["O", 0.8605, 0.4902, 0.6942], ["Ge", 0.924, 0.4881, 0.6618], ["Ge", 0.6206, 0.4631, 0.6354], ["O", 0.6695, 0.8211, 0.6119], ["O", 0.3304, 0.5596, 0.6991], ["O", 0.7065, 0.5834, 0.6624], ["O", 0.4397, 0.1231, 0.8381], ["Ge", 0.3551, 0.1184, 0.7744], ["Ge", 0.8278, 0.3711, 0.8448], ["B", 0.9428, 0.8446, 0.8635], ["B", 0.5726, 0.1538, 0.8422], ["B", 0.3598, 0.223, 0.6377], ["O", 0.616, 0.175, 0.6455], ["O", 0.4828, 0.8042, 0.7887], ["B", 0.5071, 0.4526, 0.7271], ["O", 0.3809, 0.6613, 0.9612], ["O", 0.8521, 0.5366, 0.8501], ["O", 0.0967, 0.5248, 0.6135], ["O", 0.0105, 0.9862, 0.8642], ["O", 0.2232, 0.119, 0.7952], ["B", 0.5851, 0.8233, 0.6747], ["O", 0.6487, 0.8692, 0.877], ["O", 0.662, 0.014, 0.9137], ["O", 0.6893, 0.4155, 0.9694], ["O", 0.8993, 0.7586, 0.9422], ["O", 0.0335, 0.6611, 0.6504], ["B", 0.4572, 0.6086, 0.9498], ["Ge", 0.5254, 0.521, 0.9027], ["Ge", 0.8234, 0.8672, 0.9443], ["O", 0.6398, 0.4323, 0.6012], ["O", 0.1007, 0.0605, 0.7114], ["O", 0.1173, 0.2339, 0.8924], ["Ge", 0.0018, 0.1386, 0.7016], ["O", 0.8466, 0.677, 0.6131], ["Ge", 0.2238, 0.7209, 0.6357], ["O", 0.019, 0.8811, 0.6604], ["O", 0.6042, 0.9475, 0.6658], ["O", 0.5793, 0.409, 0.711], ["O", 0.9925, 0.9964, 0.9616], ["Ge", 0.0762, 0.9038, 0.9441], ["O", 0.9731, 0.3784, 0.8598], ["O", 0.3946, 0.2144, 0.9611], ["O", 0.7408, 0.8192, 0.7476], ["O", 0.797, 0.6826, 0.7184], ["O", 0.418, 0.486, 0.7911], ["O", 0.8135, 0.9176, 0.9113], ["O", 0.2339, 0.5658, 0.81], ["Ge", 0.4889, 0.3957, 0.8069], ["O", 0.257, 0.4484, 0.6542], ["Ge", 0.7334, 0.5402, 0.696], ["O", 0.6214, 0.0849, 0.826], ["Ge", 0.7024, 0.9245, 0.7264], ["O", 0.3975, 0.3154, 0.8373], ["B", 0.7046, 0.9339, 0.9012], ["O", 0.9424, 0.3345, 0.916], ["O", 0.8202, 0.186, 0.9621], ["O", 0.2886, 0.807, 0.8329], ["Ge", 0.2517, 0.4306, 0.7238], ["Ge", 0.0706, 0.0499, 0.6476], ["O", 0.4927, 0.7357, 0.8427], ["O", 0.8448, 0.7797, 0.8435], ["O", 0.2439, 0.1657, 0.6543], ["O", 0.1541, 0.008, 0.9163], ["B", 0.7323, 0.2641, 0.6312], ["B", 0.2304, 0.3674, 0.894], ["O", 0.2219, 0.4952, 0.7542], ["Ge", 0.9848, 0.3438, 0.9503], ["O", 0.8074, 0.2473, 0.6113], ["B", 0.7208, 0.1662, 0.8065], ["O", 0.0238, 0.9721, 0.6138], ["O", 0.997, 0.4927, 0.9642], ["Ge", 0.997, 0.7872, 0.6303], ["O", 0.3588, 0.6936, 0.6133], ["O", 0.1006, 0.268, 0.6122], ["Ge", 0.1432, 0.0921, 0.8868], ["O", 0.3577, 0.3811, 0.8965], ["Ge", 0.5579, 0.3229, 0.9453], ["Ge", 0.5174, 0.9936, 0.6413], ["O", 0.0938, 0.3153, 0.7088]]}, "structure_after_r2scan": {"lattice_angstrom": [[9.567, 5.524, 0.0], [-9.567, 5.524, 0.0], [0.0, 0.0, 48.761]], "sites_fractional": [["Ga", 0.0084, 0.5006, 0.5766], ["Ga", 0.164, 0.8319, 0.5728], ["Ga", 0.9995, 0.0003, 0.5761], ["Ga", 0.1601, 0.3259, 0.576], ["Ga", 0.3347, 0.6668, 0.5736], ["Ga", 0.3337, 0.1661, 0.5751], ["Ga", 0.5082, 0.4935, 0.5773], ["Ga", 0.6665, 0.8337, 0.5751], ["Ga", 0.5002, 0.9968, 0.5732], ["Ga", 0.6645, 0.3378, 0.5727], ["Ga", 0.8309, 0.6632, 0.5754], ["Ga", 0.8244, 0.1743, 0.5776], ["N", 0.1688, 0.6668, 0.5616], ["N", 0.3323, 0.9979, 0.5624], ["N", 0.165, 0.1638, 0.5626], ["N", 0.3326, 0.495, 0.5644], ["N", 0.5002, 0.8295, 0.5603], ["N", 0.4923, 0.3281, 0.5596], ["N", 0.6662, 0.6645, 0.5621], ["N", 0.8333, 0.0071, 0.5647], ["N", 0.6623, 0.1695, 0.5611], ["N", 0.8426, 0.5019, 0.5626], ["N", 0.9974, 0.8336, 0.5619], ["N", 0.9972, 0.3319, 0.5626], ["Ga", 0.1666, 0.666, 0.5217], ["Ga", 0.3338, 0.0006, 0.5221], ["Ga", 0.1667, 0.1665, 0.5225], ["Ga", 0.3337, 0.4985, 0.5233], ["Ga", 0.5003, 0.8325, 0.5213], ["Ga", 0.4986, 0.3331, 0.5211], ["Ga", 0.6661, 0.6657, 0.5225], ["Ga", 0.8335, 0.0017, 0.5233], ["Ga", 0.6668, 0.1674, 0.5217], ["Ga", 0.8357, 0.501, 0.5224], ["Ga", 0.9989, 0.8334, 0.5221], ["Ga", 0.9993, 0.3332, 0.5227], ["N", 0.0, 0.5, 0.509], ["N", 0.1667, 0.8333, 0.509], ["N", 0.0, 0.0, 0.509], ["N", 0.1667, 0.3333, 0.509], ["N", 0.3333, 0.6667, 0.509], ["N", 0.3333, 0.1667, 0.509], ["N", 0.5, 0.5, 0.509], ["N", 0.6667, 0.8333, 0.509], ["N", 0.5, 0.0, 0.509], ["N", 0.6667, 0.3333, 0.509], ["N", 0.8333, 0.6667, 0.509], ["N", 0.8333, 0.1667, 0.509], ["Ga", 0.0, 0.5, 0.4689], ["Ga", 0.1667, 0.8333, 0.4689], ["Ga", 0.0, 0.0, 0.4689], ["Ga", 0.1667, 0.3333, 0.4689], ["Ga", 0.3333, 0.6667, 0.4689], ["Ga", 0.3333, 0.1667, 0.4689], ["Ga", 0.5, 0.5, 0.4689], ["Ga", 0.6667, 0.8333, 0.4689], ["Ga", 0.5, 0.0, 0.4689], ["Ga", 0.6667, 0.3333, 0.4689], ["Ga", 0.8333, 0.6667, 0.4689], ["Ga", 0.8333, 0.1667, 0.4689], ["N", 0.1667, 0.6667, 0.4558], ["N", 0.3333, 1.0, 0.4558], ["N", 0.1667, 0.1667, 0.4558], ["N", 0.3333, 0.5, 0.4558], ["N", 0.5, 0.8333, 0.4558], ["N", 0.5, 0.3333, 0.4558], ["N", 0.6667, 0.6667, 0.4558], ["N", 0.8333, 1.0, 0.4558], ["N", 0.6667, 0.1667, 0.4558], ["N", 0.8333, 0.5, 0.4558], ["N", 0.0, 0.8333, 0.4558], ["N", 1.0, 0.3333, 0.4558], ["Ga", 0.1667, 0.6667, 0.4156], ["Ga", 0.3333, 1.0, 0.4156], ["Ga", 0.1667, 0.1667, 0.4156], ["Ga", 0.3333, 0.5, 0.4156], ["Ga", 0.5, 0.8333, 0.4156], ["Ga", 0.5, 0.3333, 0.4156], ["Ga", 0.6667, 0.6667, 0.4156], ["Ga", 0.8333, 1.0, 0.4156], ["Ga", 0.6667, 0.1667, 0.4156], ["Ga", 0.8333, 0.5, 0.4156], ["Ga", 0.0, 0.8333, 0.4156], ["Ga", 1.0, 0.3333, 0.4156], ["N", 0.0, 0.5, 0.4025], ["N", 0.1667, 0.8333, 0.4025], ["N", 0.0, 0.0, 0.4025], ["N", 0.1667, 0.3333, 0.4025], ["N", 0.3333, 0.6667, 0.4025], ["N", 0.3333, 0.1667, 0.4025], ["N", 0.5, 0.5, 0.4025], ["N", 0.6667, 0.8333, 0.4025], ["N", 0.5, 0.0, 0.4025], ["N", 0.6667, 0.3333, 0.4025], ["N", 0.8333, 0.6667, 0.4025], ["N", 0.8333, 0.1667, 0.4025], ["Ga", 0.0, 0.5, 0.3624], ["Ga", 0.1667, 0.8333, 0.3624], ["Ga", 0.0, 0.0, 0.3624], ["Ga", 0.1667, 0.3333, 0.3624], ["Ga", 0.3333, 0.6667, 0.3624], ["Ga", 0.3333, 0.1667, 0.3624], ["Ga", 0.5, 0.5, 0.3624], ["Ga", 0.6667, 0.8333, 0.3624], ["Ga", 0.5, 0.0, 0.3624], ["Ga", 0.6667, 0.3333, 0.3624], ["Ga", 0.8333, 0.6667, 0.3624], ["Ga", 0.8333, 0.1667, 0.3624], ["N", 0.1667, 0.6667, 0.3492], ["N", 0.3333, 1.0, 0.3492], ["N", 0.1667, 0.1667, 0.3492], ["N", 0.3333, 0.5, 0.3492], ["N", 0.5, 0.8333, 0.3492], ["N", 0.5, 0.3333, 0.3492], ["N", 0.6667, 0.6667, 0.3492], ["N", 0.8333, 1.0, 0.3492], ["N", 0.6667, 0.1667, 0.3492], ["N", 0.8333, 0.5, 0.3492], ["N", 0.0, 0.8333, 0.3492], ["N", 1.0, 0.3333, 0.3492], ["H", 0.3333, 1.0, 0.3283], ["H", 0.1667, 0.1667, 0.3283], ["H", 0.3333, 0.5, 0.3283], ["H", 0.5, 0.8333, 0.3283], ["H", 0.6667, 0.6667, 0.3283], ["H", 0.6667, 0.1667, 0.3283], ["H", 0.8333, 0.5, 0.3283], ["H", 0.0, 0.8333, 0.3283], ["H", 1.0, 0.3333, 0.3283], ["Ga", 0.0029, 0.5025, 0.0007], ["Ga", 0.1723, 0.8361, 0.0016], ["Ga", 0.0008, 0.0045, 0.0011], ["Ga", 0.1629, 0.3326, 0.9986], ["Ga", 0.3378, 0.6635, 0.9977], ["Ga", 0.3453, 0.1735, 0.9975], ["Ga", 0.4966, 0.4993, 0.0001], ["Ga", 0.6635, 0.833, 0.0026], ["Ga", 0.5017, 0.9993, 0.0011], ["Ga", 0.6698, 0.3403, 0.0025], ["Ga", 0.8353, 0.668, 0.0002], ["Ga", 0.8281, 0.1672, 0.002], ["N", 0.173, 0.6688, 0.0123], ["N", 0.3371, 0.0046, 0.0131], ["N", 0.1718, 0.1679, 0.0111], ["N", 0.3281, 0.4955, 0.0134], ["N", 0.4974, 0.8303, 0.0141], ["N", 0.5009, 0.3377, 0.0142], ["N", 0.6692, 0.6666, 0.0129], ["N", 0.8342, 0.0027, 0.0135], ["N", 0.6653, 0.1695, 0.0143], ["N", 0.8403, 0.5082, 0.014], ["N", 0.0009, 0.8358, 0.0128], ["N", 0.9973, 0.3319, 0.0138], ["Ga", 0.1685, 0.6667, 0.0527], ["Ga", 0.3345, 0.0018, 0.053], ["Ga", 0.1689, 0.1681, 0.0522], ["Ga", 0.3322, 0.4995, 0.0528], ["Ga", 0.4983, 0.8321, 0.0535], ["Ga", 0.4991, 0.3337, 0.0534], ["Ga", 0.6668, 0.6656, 0.0532], ["Ga", 0.8337, 0.0007, 0.0537], ["Ga", 0.6662, 0.1668, 0.0539], ["Ga", 0.8347, 0.5015, 0.0537], ["Ga", 0.9998, 0.8332, 0.0533], ["Ga", 0.0003, 0.3334, 0.0534], ["N", 0.0, 0.5, 0.0664], ["N", 0.1667, 0.8333, 0.0664], ["N", 0.0, 0.0, 0.0664], ["N", 0.1667, 0.3333, 0.0664], ["N", 0.3333, 0.6667, 0.0664], ["N", 0.3333, 0.1667, 0.0664], ["N", 0.5, 0.5, 0.0664], ["N", 0.6667, 0.8333, 0.0664], ["N", 0.5, 0.0, 0.0664], ["N", 0.6667, 0.3333, 0.0664], ["N", 0.8333, 0.6667, 0.0664], ["N", 0.8333, 0.1667, 0.0664], ["Ga", 0.0, 0.5, 0.1065], ["Ga", 0.1667, 0.8333, 0.1065], ["Ga", 0.0, 0.0, 0.1065], ["Ga", 0.1667, 0.3333, 0.1065], ["Ga", 0.3333, 0.6667, 0.1065], ["Ga", 0.3333, 0.1667, 0.1065], ["Ga", 0.5, 0.5, 0.1065], ["Ga", 0.6667, 0.8333, 0.1065], ["Ga", 0.5, 0.0, 0.1065], ["Ga", 0.6667, 0.3333, 0.1065], ["Ga", 0.8333, 0.6667, 0.1065], ["Ga", 0.8333, 0.1667, 0.1065], ["N", 0.1667, 0.6667, 0.1197], ["N", 0.3333, 1.0, 0.1197], ["N", 0.1667, 0.1667, 0.1197], ["N", 0.3333, 0.5, 0.1197], ["N", 0.5, 0.8333, 0.1197], ["N", 0.5, 0.3333, 0.1197], ["N", 0.6667, 0.6667, 0.1197], ["N", 0.8333, 1.0, 0.1197], ["N", 0.6667, 0.1667, 0.1197], ["N", 0.8333, 0.5, 0.1197], ["N", 0.0, 0.8333, 0.1197], ["N", 1.0, 0.3333, 0.1197], ["Ga", 0.1667, 0.6667, 0.1598], ["Ga", 0.3333, 1.0, 0.1598], ["Ga", 0.1667, 0.1667, 0.1598], ["Ga", 0.3333, 0.5, 0.1598], ["Ga", 0.5, 0.8333, 0.1598], ["Ga", 0.5, 0.3333, 0.1598], ["Ga", 0.6667, 0.6667, 0.1598], ["Ga", 0.8333, 1.0, 0.1598], ["Ga", 0.6667, 0.1667, 0.1598], ["Ga", 0.8333, 0.5, 0.1598], ["Ga", 0.0, 0.8333, 0.1598], ["Ga", 1.0, 0.3333, 0.1598], ["N", 0.0, 0.5, 0.1729], ["N", 0.1667, 0.8333, 0.1729], ["N", 0.0, 0.0, 0.1729], ["N", 0.1667, 0.3333, 0.1729], ["N", 0.3333, 0.6667, 0.1729], ["N", 0.3333, 0.1667, 0.1729], ["N", 0.5, 0.5, 0.1729], ["N", 0.6667, 0.8333, 0.1729], ["N", 0.5, 0.0, 0.1729], ["N", 0.6667, 0.3333, 0.1729], ["N", 0.8333, 0.6667, 0.1729], ["N", 0.8333, 0.1667, 0.1729], ["Ga", 0.0, 0.5, 0.2131], ["Ga", 0.1667, 0.8333, 0.2131], ["Ga", 0.0, 0.0, 0.2131], ["Ga", 0.1667, 0.3333, 0.2131], ["Ga", 0.3333, 0.6667, 0.2131], ["Ga", 0.3333, 0.1667, 0.2131], ["Ga", 0.5, 0.5, 0.2131], ["Ga", 0.6667, 0.8333, 0.2131], ["Ga", 0.5, 0.0, 0.2131], ["Ga", 0.6667, 0.3333, 0.2131], ["Ga", 0.8333, 0.6667, 0.2131], ["Ga", 0.8333, 0.1667, 0.2131], ["N", 0.1667, 0.6667, 0.2262], ["N", 0.3333, 1.0, 0.2262], ["N", 0.1667, 0.1667, 0.2262], ["N", 0.3333, 0.5, 0.2262], ["N", 0.5, 0.8333, 0.2262], ["N", 0.5, 0.3333, 0.2262], ["N", 0.6667, 0.6667, 0.2262], ["N", 0.8333, 1.0, 0.2262], ["N", 0.6667, 0.1667, 0.2262], ["N", 0.8333, 0.5, 0.2262], ["N", 0.0, 0.8333, 0.2262], ["N", 1.0, 0.3333, 0.2262], ["H", 0.3333, 1.0, 0.2471], ["H", 0.1667, 0.1667, 0.2471], ["H", 0.3333, 0.5, 0.2471], ["H", 0.5, 0.8333, 0.2471], ["H", 0.6667, 0.6667, 0.2471], ["H", 0.6667, 0.1667, 0.2471], ["H", 0.8333, 0.5, 0.2471], ["H", 0.0, 0.8333, 0.2471], ["H", 1.0, 0.3333, 0.2471], ["O", 0.4075, 0.8324, 0.8724], ["O", 0.4709, 0.3197, 0.6509], ["O", 0.1786, 0.4247, 0.888], ["O", 0.6641, 0.0548, 0.781], ["Ge", 0.4998, 0.9135, 0.7709], ["O", 0.5449, 0.5677, 0.7378], ["Ge", 0.0993, 0.3951, 0.6348], ["O", 0.5579, 0.5272, 0.8705], ["O", 0.4653, 0.6057, 0.9212], ["O", 0.3439, 0.3523, 0.7258], ["B", 0.6798, 0.678, 0.7354], ["O", 0.8292, 0.0726, 0.7189], ["O", 0.6125, 0.4754, 0.8154], ["O", 0.3527, 0.1743, 0.6119], ["B", 0.5046, 0.7951, 0.8644], ["Ge", 0.5054, 0.686, 0.6255], ["Ge", 0.2171, 0.4014, 0.7878], ["O", 0.5365, 0.9118, 0.7362], ["Ge", 0.6485, 0.0844, 0.9418], ["O", 0.1409, 0.7999, 0.6109], ["O", 0.6695, 0.8377, 0.965], ["O", 0.112, 0.3056, 0.9619], ["B", 0.1499, 0.0784, 0.734], ["O", 0.768, 0.2474, 0.812], ["O", 0.9354, 0.7118, 0.8798], ["B", 0.2664, 0.5551, 0.6747], ["O", 0.0984, 0.2269, 0.7967], ["B", 0.048, 0.6923, 0.8808], ["O", 0.0331, 0.5729, 0.8922], ["O", 0.9618, 0.1077, 0.6649], ["O", 0.2602, 0.0584, 0.7391], ["O", 0.2586, 0.0902, 0.8725], ["B", 0.2834, 0.7957, 0.859], ["O", 0.973, 0.3696, 0.6599], ["O", 0.231, 0.6516, 0.6668], ["O", 0.5999, 0.1902, 0.9249], ["O", 0.6043, 0.1971, 0.8585], ["O", 0.1756, 0.7963, 0.8724], ["O", 0.5854, 0.4181, 0.9184], ["O", 0.5554, 0.9831, 0.6071], ["O", 0.5212, 0.9844, 0.9648], ["Ge", 0.6856, 0.5455, 0.8473], ["Ge", 0.358, 0.6874, 0.8173], ["O", 0.0937, 0.1245, 0.7542], ["O", 0.4921, 0.5255, 0.6167], ["Ge", 0.0133, 0.4093, 0.8883], ["O", 0.499, 0.6926, 0.6606], ["O", 0.6415, 0.805, 0.697], ["O", 0.4878, 0.5146, 0.9633], ["O", 0.3385, 0.9009, 0.6458], ["B", 0.3301, 0.1368, 0.849], ["O", 0.4719, 0.2183, 0.7848], ["B", 0.122, 0.135, 0.7818], ["O", 0.7686, 0.4057, 0.64], ["O", 0.3532, 0.9319, 0.7758], ["O", 0.1746, 0.8518, 0.964], ["O", 0.8509, 0.4876, 0.6945], ["Ge", 0.9166, 0.49, 0.6622], ["Ge", 0.6141, 0.4595, 0.6356], ["O", 0.661, 0.8132, 0.6123], ["O", 0.3037, 0.5606, 0.7017], ["O", 0.698, 0.5804, 0.6626], ["O", 0.383, 0.0564, 0.8383], ["Ge", 0.3201, 0.0681, 0.7728], ["Ge", 0.7731, 0.3106, 0.8455], ["B", 0.9027, 0.791, 0.8626], ["B", 0.5177, 0.0906, 0.8415], ["B", 0.3529, 0.2209, 0.6375], ["O", 0.6174, 0.1737, 0.6459], ["O", 0.4446, 0.7515, 0.7863], ["B", 0.4857, 0.44, 0.7247], ["O", 0.3641, 0.6451, 0.9612], ["O", 0.7964, 0.4748, 0.8516], ["O", 0.0935, 0.5284, 0.6138], ["O", 0.9677, 0.9332, 0.8638], ["O", 0.1856, 0.0666, 0.7932], ["B", 0.5798, 0.817, 0.6742], ["O", 0.6245, 0.835, 0.8788], ["O", 0.6756, 0.9966, 0.9153], ["O", 0.685, 0.3816, 0.9668], ["O", 0.8711, 0.728, 0.9554], ["O", 0.0254, 0.6619, 0.6505], ["B", 0.4369, 0.5889, 0.9497], ["Ge", 0.4853, 0.4784, 0.9032], ["Ge", 0.8032, 0.8444, 0.9475], ["O", 0.6349, 0.4311, 0.6013], ["O", 0.0884, 0.055, 0.7089], ["O", 0.0784, 0.1784, 0.8945], ["Ge", 0.9847, 0.1305, 0.7009], ["O", 0.8401, 0.6776, 0.613], ["Ge", 0.2189, 0.7227, 0.6351], ["O", 0.0153, 0.8836, 0.6602], ["O", 0.6001, 0.942, 0.6654], ["O", 0.5638, 0.3984, 0.7099], ["O", 0.9801, 0.983, 0.9608], ["Ge", 0.0544, 0.8753, 0.9476], ["O", 0.9174, 0.3131, 0.8601], ["O", 0.3858, 0.1966, 0.9605], ["O", 0.7171, 0.8031, 0.7483], ["O", 0.7788, 0.67, 0.7197], ["O", 0.3771, 0.4062, 0.7855], ["O", 0.7824, 0.854, 0.9126], ["O", 0.2273, 0.5124, 0.8138], ["Ge", 0.4516, 0.3353, 0.8065], ["O", 0.2473, 0.4519, 0.656], ["Ge", 0.7202, 0.5327, 0.6963], ["O", 0.5683, 0.0259, 0.8246], ["Ge", 0.6871, 0.9103, 0.7261], ["O", 0.3562, 0.2587, 0.8368], ["B", 0.6882, 0.8953, 0.9027], ["O", 0.9261, 0.3088, 0.9168], ["O", 0.8147, 0.1764, 0.9625], ["O", 0.2606, 0.7553, 0.8321], ["Ge", 0.2298, 0.4194, 0.724], ["Ge", 0.0627, 0.0509, 0.6473], ["O", 0.4849, 0.7134, 0.8418], ["O", 0.7985, 0.7252, 0.8439], ["O", 0.2352, 0.1701, 0.6537], ["O", 0.0975, 0.9332, 0.9149], ["B", 0.7308, 0.2658, 0.6313], ["B", 0.1938, 0.3121, 0.8944], ["O", 0.1924, 0.461, 0.7563], ["Ge", 0.9788, 0.3338, 0.9506], ["O", 0.8068, 0.2552, 0.6107], ["B", 0.6715, 0.112, 0.806], ["O", 0.0164, 0.9726, 0.6137], ["O", 0.9954, 0.4863, 0.9636], ["Ge", 0.9902, 0.7871, 0.6304], ["O", 0.3546, 0.6947, 0.613], ["O", 0.0997, 0.2735, 0.6126], ["Ge", 0.0982, 0.0348, 0.8871], ["O", 0.3199, 0.3289, 0.9008], ["Ge", 0.5483, 0.2943, 0.9438], ["Ge", 0.5183, 0.993, 0.6408], ["O", 0.0722, 0.3065, 0.7085]]}, "definitions": "The barrier for holes is the channel's valence edge less the insulator's, and that for electrons is the insulator's conduction edge less the channel's. By our own rule, the glass's valence edge passes over one filled level for every 20 anions, which in oxides usually puts it 0.2 to 0.7 eV under the highest, and with nitrogen can put it further. Its conduction edge passes over up to as many empty levels that are spread over fewer than ten atoms.", "run_times": ["r²SCAN and HSE06 on the channel's crystal (4 atoms): 11 s on 16 vCPUs (Intel Xeon).", "melt, quench and vibrations of the glass with PET-MAD, 6 runs (126 atoms): 2,141 to 2,274 s each on 4 vCPUs (AMD EPYC).", "r²SCAN relaxation of the glass in the DFT code, 6 runs (126 atoms): 242 to 1,157 s each on 16 vCPUs (AMD EPYC, Intel Xeon).", "levels of the glass in the DFT code, once with HSE06 and twice with dielectric-dependent PBE0, 6 runs (126 atoms): 483 to 1,275 s each on 16 vCPUs (AMD EPYC, Intel Xeon).", "melt and quench of the insulator on the channel with PET-MAD, 10 runs (303 atoms): 736 to 1,977 s each on 16 vCPUs (AMD EPYC, Intel Xeon).", "r²SCAN relaxation of the stack in the DFT code, 10 runs (393 atoms): 445 to 1,421 s each on 16 vCPUs (AMD EPYC, Intel Xeon)."]}